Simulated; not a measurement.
{"formula": "C10H6Cl2O2", "space_group": "P2_12_12_1", "property": "electric field gradients and quadrupole couplings", "method": {"name": "r²SCAN+rVV10", "program": "dft", "known_error": "In our tests on 74 crystals, 83 quadrupole couplings of various elements lay typically 10% from the measured ones, and within 25% four times in five, though small ones can be far off."}, "notes": ["The gradients are for atoms at rest. Vzz is the tensor's principal value of largest size. A coupling is the size of eQVzz/h, for the isotope's tabulated quadrupole moment Q (Stone, IAEA, INDC(NDS)-0833, 2021). A site's number counts its element's sites in the structure's order.", "Our tests had no ²H. Where water or a CH₃, NH₃ or NH₄ group turns, a measured coupling is an average, and can be far smaller.", "The remaining notes are on the crystal's structure and ground state.", "In a crystal of molecules, the gap in r²SCAN+rVV10 was typically 35 to 45% narrower than by G₀W₀ in our tests."], "values": {"sites": {"C1": {"Vzz_1e21_V_per_m2": -2.52, "asymmetry": 0.58}, "C2": {"Vzz_1e21_V_per_m2": 3.5, "asymmetry": 0.41}, "C3": {"Vzz_1e21_V_per_m2": 2.99, "asymmetry": 0.12}, "C4": {"Vzz_1e21_V_per_m2": 1.92, "asymmetry": 0.5}, "C5": {"Vzz_1e21_V_per_m2": 2.58, "asymmetry": 0.38}, "C6": {"Vzz_1e21_V_per_m2": 3.08, "asymmetry": 0.05}, "C7": {"Vzz_1e21_V_per_m2": 3.5, "asymmetry": 0.46}, "C8": {"Vzz_1e21_V_per_m2": -2.64, "asymmetry": 0.59}, "C9": {"Vzz_1e21_V_per_m2": 1.92, "asymmetry": 0.52}, "C10": {"Vzz_1e21_V_per_m2": 2.7, "asymmetry": 0.38}, "H1": {"Vzz_1e21_V_per_m2": 3.53, "asymmetry": 0.15, "isotope": "2H", "quadrupole_coupling_size_MHz": 0.244, "highest_NQR_line_MHz": 0.192}, "H2": {"Vzz_1e21_V_per_m2": 2.9, "asymmetry": 0.07, "isotope": "2H", "quadrupole_coupling_size_MHz": 0.2, "highest_NQR_line_MHz": 0.154}, "H3": {"Vzz_1e21_V_per_m2": 2.86, "asymmetry": 0.07, "isotope": "2H", "quadrupole_coupling_size_MHz": 0.198, "highest_NQR_line_MHz": 0.152}, "H4": {"Vzz_1e21_V_per_m2": 2.87, "asymmetry": 0.07, "isotope": "2H", "quadrupole_coupling_size_MHz": 0.198, "highest_NQR_line_MHz": 0.152}, "H5": {"Vzz_1e21_V_per_m2": 3.85, "asymmetry": 0.12, "isotope": "2H", "quadrupole_coupling_size_MHz": 0.266, "highest_NQR_line_MHz": 0.208}, "H6": {"Vzz_1e21_V_per_m2": 2.87, "asymmetry": 0.06, "isotope": "2H", "quadrupole_coupling_size_MHz": 0.198, "highest_NQR_line_MHz": 0.152}, "O1": {"Vzz_1e21_V_per_m2": 15.5, "asymmetry": 0.74, "isotope": "17O", "quadrupole_coupling_size_MHz": 9.61, "highest_NQR_line_MHz": 2.65}, "O2": {"Vzz_1e21_V_per_m2": 15.3, "asymmetry": 0.79, "isotope": "17O", "quadrupole_coupling_size_MHz": 9.47, "highest_NQR_line_MHz": 2.59}, "Cl1": {"Vzz_1e21_V_per_m2": 35.5, "asymmetry": 0.15, "Vzz_axis": "towards a neighbouring C", "isotope": "35Cl", "quadrupole_coupling_size_MHz": 70.1, "highest_NQR_line_MHz": 35.2}, "Cl2": {"Vzz_1e21_V_per_m2": 34.8, "asymmetry": 0.05, "Vzz_axis": "towards a neighbouring C", "isotope": "35Cl", "quadrupole_coupling_size_MHz": 68.7, "highest_NQR_line_MHz": 34.4}}}, "structure": {"cell": {"a": 4.942, "b": 11.243, "c": 15.328}, "sites": [["C", "4a", 0.0273, 0.2419, 0.1842], ["C", "4a", 0.0422, 0.2561, 0.2731], ["C", "4a", 0.0669, 0.5721, 0.9388], ["C", "4a", 0.0874, 0.6021, 0.7569], ["C", "4a", 0.1051, 0.0256, 0.7045], ["C", "4a", 0.1162, 0.0114, 0.6154], ["C", "4a", 0.1063, 0.619, 0.6655], ["C", "4a", 0.2066, 0.3054, 0.129], ["C", "4a", 0.2303, 0.3342, 0.3126], ["C", "4a", 0.245, 0.3519, 0.4036], ["H", "4a", 0.0274, 0.2484, 0.0254], ["H", "4a", 0.0611, 0.5583, 1.0087], ["H", "4a", 0.1041, 0.305, 0.4455], ["H", "4a", 0.2476, 0.9796, 0.7463], ["H", "4a", 0.2331, 0.3704, 0.817], ["H", "4a", 0.2681, 0.9538, 0.5871], ["O", "4a", 0.1471, 0.6701, 0.3578], ["O", "4a", 0.1939, 0.2898, 0.0418], ["Cl", "4a", 0.1068, 0.0425, 0.9044], ["Cl", "4a", 0.1809, 0.6734, 0.1646]], "relaxed_in": "r²SCAN+rVV10", "starting_structure": "a measured one from the Crystallography Open Database"}, "ground_state": {"method": "r²SCAN+rVV10", "program": "dft", "energy_above_hull_meV_per_atom": 251, "magnetic_order": "none"}, "notes_on_the_results": {"notes": ["By Löwdin's projections, Cl1's p orbital along the axis of Vzz holds 1.27 electrons, and the two across it 1.93 each on average; Cl2's p orbital along the axis of Vzz holds 1.27 electrons, and the two across it 1.93 each on average. These counts move charge from anions to cations, so they compare only between sites with like neighbours, and to about 0.03 electron. In our tests such counts followed large changes of a gradient, but not always those of about 10%.", "The remaining notes are on the crystal's structure and ground state.", "Its volume ends 6% smaller than in the measured structure from which it began. The calculation leaves out thermal and zero-point expansion."]}, "run_times": {"this_property": ["r²SCAN+rVV10 single point with electric field gradients (80 atoms, 48 k-points): 47 s on 16 vCPUs (Intel Xeon).", "r²SCAN+rVV10 single point (80 atoms, 48 k-points): 86 s on 16 vCPUs (Intel Xeon).", "Together these used 35 vCPU-minutes."]}}